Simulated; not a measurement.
{"formula": "Ba7Ag4Au", "space_group": "Cm", "property": "plasma frequency and Fermi velocity", "method": {"name": "r²SCAN", "program": "The DFT code and BoltzTraP2 26.3.1", "known_error": "In our tests on 28 metals, its plasma frequencies missed the measured ones by 13% in the median and were mostly too high, most of all in the magnets Fe and FeSn, at 1.7 and 2.6 times the measured."}, "notes": ["BoltzTraP2 interpolated the bands from 2378 irreducible k-points. The sums over the Fermi surface are at 300 K, without spin–orbit coupling. The plasma frequency is Drude's, unscreened. All electrons are taken to have one mean free path λ, which isn't calculated. Correlations that make electrons heavier are left out."], "structure": {"cell": {"a": 15.792, "b": 4.689, "c": 14.461, "beta": 104.66}, "sites": [["Ba", "2a", 0, 0, 0], ["Ba", "2a", 0.0711, 0, 0.5627], ["Ba", "2a", 0.2911, 0, 0.4203], ["Ba", "2a", 0.3817, 0, 0.7319], ["Ba", "2a", 0.5357, 0, 0.2755], ["Ba", "2a", 0.6906, 0, 0.8296], ["Ba", "2a", 0.7695, 0, 0.1389], ["Ag", "2a", 0.036, 0, 0.7814], ["Ag", "2a", 0.3347, 0, 0.9723], ["Ag", "2a", 0.7363, 0, 0.5915], ["Ag", "2a", 0.9167, 0, 0.3541], ["Au", "2a", 0.1512, 0, 0.2061]], "relaxed_in": "r²SCAN", "starting_structure": "a calculated one from the Alexandria database"}, "values": {"plasma_frequency_eV": 1.97, "rms_fermi_velocity_1e5_m_per_s": 3.02, "resistivity_times_mean_free_path_1e-16_ohm_m2": 40.8, "lowest_plasma_frequency_eV": 1.84, "highest_plasma_frequency_eV": 2.17, "resistivity_times_mean_free_path_along_best_axis_1e-16_ohm_m2": 34.3, "resistivity_times_mean_free_path_along_worst_axis_1e-16_ohm_m2": 45.4}, "ground_state": {"method": "r²SCAN", "program": "dft", "energy_above_hull_meV_per_atom": 59, "magnetic_order": "none"}, "notes_on_the_results": {"notes": ["The plasma frequency is 2.17 eV at 6° from a, 1.90 at 6° from the normal to the ab plane and 1.84 along b, with a root mean square of 1.97. On their own k-mesh, these sums have 0.70 states per eV and atom at the Fermi level.", "The resistivity times λ is 34.3 × 10⁻¹⁶ Ω m² along a, 44.6 normal to the ab plane and 45.4 along b, with a harmonic mean of 40.8."]}, "run_times": {"this_property": ["r²SCAN single point with band energies, 10 runs (12 atoms, 108 k-points): from 28 s (bands at 50 k-points) to 3.3 min (bands at 1,189 k-points) on 16 vCPUs (AMD EPYC), summing to 18 min.", "BoltzTraP2, band interpolation and Boltzmann transport, 5 runs (12 atoms, 8 bands): from 2 s (50 irreducible k-points) to 26 s (2,378 irreducible k-points) on 4 vCPUs (AMD EPYC), summing to 37 s.", "Together these used 4.9 vCPU-hours."]}}